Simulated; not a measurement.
{"formula": "MgPd8Sb2", "space_group": "Immm", "property": "electric field gradients and quadrupole couplings", "method": {"name": "r²SCAN", "program": "our DFT code", "known_error": "In our tests on 74 crystals, 83 quadrupole couplings of various elements lay typically 10% from the measured ones, and within 25% four times in five, though small ones can be far off."}, "notes": ["The gradients are for atoms at rest. Vzz is the tensor's principal value of largest size. A coupling is the size of eQVzz/h, for the isotope's tabulated quadrupole moment Q (Stone, IAEA, INDC(NDS)-0833, 2021). A site's number counts its element's sites in the structure's order.", "Spin–orbit coupling is left out, which can move the gradients at and beside Sb. In our tests it moved some heavy elements' by next to nothing, and Bi's in Bi₂Se₃ by over half."], "caution": "Some of these results are doubtful; see the notes after them.", "values": {"sites": {"Mg": {"Vzz_1e21_V_per_m2": 0.1, "asymmetry": 0.31, "isotope": "25Mg", "quadrupole_coupling_size_MHz": 0.498, "highest_NQR_line_MHz": 0.147}, "Pd1": {"Vzz_1e21_V_per_m2": 1.84, "asymmetry": 0.08, "isotope": "105Pd", "quadrupole_coupling_size_MHz": 29.4, "highest_NQR_line_MHz": 8.8}, "Pd2": {"Vzz_1e21_V_per_m2": -4.48, "asymmetry": 0.07, "isotope": "105Pd", "quadrupole_coupling_size_MHz": 71.6, "highest_NQR_line_MHz": 21.5}, "Pd3": {"Vzz_1e21_V_per_m2": 4.86, "asymmetry": 0.26, "isotope": "105Pd", "quadrupole_coupling_size_MHz": 77.6, "highest_NQR_line_MHz": 23.0}, "Sb": {"Vzz_1e21_V_per_m2": 3.2, "asymmetry": 0.9, "Vzz_axis": "along c", "isotope": "121Sb", "quadrupole_coupling_size_MHz": 42.0, "highest_NQR_line_MHz": 11.3}}}, "structure": {"cell": {"a": 4.115, "b": 7.344, "c": 12.052}, "sites": [["Mg", "2a", 0, 0, 0], ["Pd", "4h", 0, 0.2097, 0.5], ["Pd", "4j", 0.5, 0, 0.1472], ["Pd", "8l", 0, 0.2675, 0.1625], ["Sb", "4i", 0, 0, 0.3189]], "relaxed_in": "r²SCAN", "starting_structure": "a calculated one from the Alexandria database"}, "ground_state": {"method": "r²SCAN", "program": "our DFT code", "energy_above_hull_meV_per_atom": 8, "magnetic_order": "none"}, "notes_on_the_results": {"notes": ["At Sb, a coarser mesh of k-points changes the gradient by 7%.", "By Löwdin's projections, Sb's p orbital along the axis of Vzz holds 1.09 electrons, and the two across it 1.11 each on average. These counts move charge from anions to cations, so they compare only between sites with like neighbours, and to about 0.03 electron. In our tests an imbalance of under 0.2 electron followed the gradient poorly.", "The gradient at Pd1, Pd2 and Pd3 is what is left of large parts that cancel. In our repeats of gradients over 0.3 × 10²¹ V/m² that passed our other checks, our DFT code's and VASP's sizes differed by over a quarter at 3 of 36 sites of Pd and 12 of 55 of Pt.", "At Mg, Pd1, Pd2 and Pd3, a coarser mesh of k-points may change the gradient by up to a quarter, or by 0.04 × 10²¹ V/m² where it is small.", "Where the asymmetry is near 1, Vzz's sign and axis say little."]}, "run_times": {"this_property": ["Our DFT code, r²SCAN single point with electric field gradients (11 atoms, 1,080 k-points): 19 s on 16 vCPUs (AMD EPYC).", "Our DFT code, r²SCAN single point with electric field gradients (11 atoms, 480 k-points): 26 s on 4 vCPUs (AMD EPYC).", "Our DFT code, r²SCAN single point (11 atoms, 480 k-points): 44 s on 4 vCPUs (AMD EPYC).", "Together these used 9.7 vCPU-minutes."]}}